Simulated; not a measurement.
{"formula": "CdZnTeSe", "space_group": "P3m1", "property": "band gap under pressure", "method": {"name": "r²SCAN+rVV10, from cells of slightly less and more volume with the shape and atoms relaxed, at 0 K", "program": "dft", "known_error": "In our tests of r²SCAN on nine mostly stiff crystals without moments, the gap's dE/d ln V was on average 1.0 eV from the measured one and its dE/dP 7 meV per GPa, though a soft crystal's error per GPa can be many times that."}, "notes": ["The remaining notes are on the crystal's structure and ground state.", "The ground state's two gaps alone don't show whether spin–orbit coupling has inverted the bands.", "With spin–orbit coupling a gap in r²SCAN+rVV10 is usually too narrow, unless the bands are inverted, so it needn't be nearer the real one than the gap without."], "caution": "Some of these results are doubtful; see the notes after them.", "structure": {"cell": {"a": 4.268, "c": 7.159}, "sites": [["Cd", "1a", 0, 0, 0], ["Zn", "1b", "1/3", "2/3", 0.4616], ["Te", "1b", "1/3", "2/3", 0.8285], ["Se", "1a", 0, 0, 0.3667]], "relaxed_in": "r²SCAN+rVV10", "starting_structure": "a calculated one from the Alexandria database"}, "values": {"gap_slope_with_pressure_meV_per_GPa": 10.6, "gap_slope_with_log_volume_eV": -0.53, "least_direct_gap_slope_with_log_volume_eV": -0.53, "hydrostatic_bulk_modulus_GPa": 49.5}, "ground_state": {"method": "r²SCAN+rVV10", "program": "dft", "energy_above_hull_meV_per_atom": 107, "band_gap_eV": 0.33, "band_gap_with_spin_orbit_eV": 0.07, "magnetic_order": "none"}, "notes_on_the_results": {"notes": ["With 1% less and more volume (steps of 0.01 in ln V), and the shape and atoms relaxed, the pressure changes by +0.51 and −0.48 GPa, which is a bulk modulus of 49.5 GPa. Each 1% of volume changes a by 0.38% and c by 0.23%.", "The r²SCAN+rVV10 gap changes by +5 meV when squeezed and by −5 meV when stretched, so dE/d ln V is −0.53 eV and dE/dP is 10.6 meV per GPa.", "The gap stays direct, so the least direct gap has nearly the same slope.", "A slope of under 1 eV in the volume is within the method's error, so even its sign is unsure.", "Spin–orbit coupling more than halves the gap in r²SCAN+rVV10, so these values, which leave it out, may be far off.", "The remaining notes are on the crystal's structure and ground state.", "In r²SCAN+rVV10, a gap as narrow as this crystal's is often half the real one, or less."]}, "run_times": {"this_property": ["r²SCAN+rVV10 relaxation in a fixed cell, 5 runs (4 atoms, 450 k-points): from 19 s (1 step) to 41 s (4 steps) on 4 vCPUs (Intel Xeon), summing to 2.5 min.", "r²SCAN+rVV10 single point with band energies, 3 runs (4 atoms, 243 k-points, bands at 46 k-points): 15 to 16 s each on 4 vCPUs (Intel Xeon), summing to 46 s.", "Together these used 13 vCPU-minutes."]}}